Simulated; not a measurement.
{"property": "core-level binding energies and their shifts (XPS)", "surface": "amorphous Al₂O₃ with 7.2 F per nm²", "species": "SiH3(NSi2H6) (trisilylamine), adsorbed whole. Its N is bonded to 1 Al of the surface.", "structure_from": "r²SCAN+rVV10 in our DFT code relaxed it, after a search with a learned potential. It's the lowest structure found in which the adsorbate stays whole, and its reactions, which may lead lower, weren't searched for. In that functional it lies at -1.23 eV from the clean slab and the free adsorbate.", "slab": "The slab was cut from a glass that the learned potential PET-MAD-S 1.6 quenched from the melt, and that r²SCAN+rVV10 relaxed to zero stress. Its lower part is held, and carries three split water molecules. That potential placed the water, and annealed the slab, and r²SCAN+rVV10 then chose among several forms. The top's F atoms took the places of the hydroxyls from four split water molecules. Here its cell has 36 Al, 53 O, 8 F, 15 H, 3 Si and N in all, on 1.11 nm², which makes 0.90 of the added species per nm². This is one patch of 1.1 nm² of one glass, whose sites differ from each other and from other patches'. The clean face is metastable, as a rearranged form of a slab of 103 atoms lies about 1.2 eV lower in r²SCAN+rVV10.", "definition": "A binding energy is the energy that takes one electron out of that atom's core shell, with the other electrons relaxed and the nuclei held, as in the main line of an X-ray photoelectron spectrum (XPS). It counts from the clean face's vacuum level, with the substrate's own lines held where they are on the clean face, as spectra are aligned in practice. A measured spectrum counts from the sample's Fermi level, and so lies several eV lower, so it's the distances between the lines here, the substrate's included, that compare with one. A shift is this line less the other, so that a positive one is a higher binding energy. Its initial-state part is the change in the depth of the shell's Kohn–Sham level without a hole, and its final-state part is the rest, which is negative where the hole is better screened. Satellites, multiplets and vibrations are left out.", "method": "Plane-wave PAW DFT in VASP 6.6.1, in r²SCAN, HSE06 and PBEsol, all on that one structure, with a cutoff of 450 eV, real-space projectors, Gaussian smearing of 0.05 eV, the Γ point, and the Coulomb kernel cut off across the vacuum. The PAW files are Al_GW, O, F, H, Si_GW and N_GW. Each energy is the difference of two self-consistent total energies, with and without the hole (ΔSCF). The hole is spherical and has no spin, and the rest of the core is frozen. The runs have no spin. The electron leaves the slab. Our own classical correction turns the thin slab, with a hole in every cell, into a thick solid with one hole. It treats the hole as a charge in a layered dielectric (after Komsa and Pasquarello, Phys. Rev. Lett. 110, 095505, 2013), whose permittivity is the slab's own answer to a field in r²SCAN. With a hole the bands' fillings are held, with few or no empty bands, so VASP's warnings of too few bands and of their order are expected. The energy is minimised until a step gains under 3 meV, or for at most 16 steps (twice, if those still gain over 30), in PBEsol from the ground state's orbitals, and then in each other functional from the last one's. That aims at the state which grows out of the ground state, though where the hole pulls an empty level down, electrons can drift into it. Charges are Bader's, from critic2, and count the hole's own. They're only a rough guide to a shift, since a hole makes its atom's basin swell, and the border between two atoms of one element moves easily. So a species' gain of Bader electrons overstates what the hole draws from the slab, most of all where its atom is bonded to the surface. A bond here is a distance within about 0.4 Å of the sum of two covalent radii.", "scale": "The calculation gives only differences, so each functional is made to match one measured line of each element, which no shift depends on: Si 2p3/2 at 107.1 eV in SiH4 gas (our estimate from the 107.3 eV that Ozaki et al., 2016 give for Si 2p, which we take for the doublet's centre); N 1s at 405.52 eV in NH3 gas (as given by Jana and Herbert, 2023); Al 2p3/2 at 72.7 eV from the Fermi level in aluminium (as given by Preobrajenski et al., 2021), with HSE06 made to match r²SCAN on AlCl3 gas instead; O 1s at 539.9 eV in H2O gas (as given by Ozaki et al., 2016). ", "known_errors": "Our lab check was on OH, water and small molecules on oxides, half of them on TiO₂. r²SCAN missed 14 measured shifts between two lines of one element in one sample by 0.30 eV on average, or 11% of their mean size (HSE06 by 0.31 eV and PBEsol by 0.29 eV), and by 1.1 at most, and had the right sign in 14 of the 14 of 0.2 eV or more. It missed 4 distances between lines of unlike elements by 0.34 eV on average, or 0.16% (HSE06 by 0.26 eV and PBEsol by 0.53 eV), and by 0.5 at most. That met our own marks. It had no case like this one, with such a species on this sort of substrate, so these values' errors may be larger. The scale of Al is set in a metallic crystal, and carries over to other materials less well. On such scales r²SCAN's binding energies of gases were off from measurements by -0.1 to +0.1 eV for Sn, -1.2 to -0.3 eV for Ti, -1.1 to -0.3 eV for Cr, +0.3 to +0.4 eV for Fe and +0.2 to +0.9 eV for Co (at most 0.3%), and no other element was tested. A distance between such a line and another element's has that error too, and shifts between like compounds should be surer. On the molecules by which we chose the PAW files, r²SCAN's shifts differed on average from those of all-electron PySCF, whose whole core relaxes, by 0.18 eV for Si (7%; 6 molecules; 0.11 eV in the final-state part alone), 0.04 eV for N (1%; 8 molecules; 0.02 eV in the final-state part alone), 0.15 eV for Al (6%; 6 molecules; 0.09 eV in the final-state part alone) and 0.03 eV for O (2%; 8 molecules; 0.05 eV in the final-state part alone). In tests on a few insulators and semiconductors, a line moved by 0.03 eV on average and 0.16 at most with the holes twice as far apart, at the same coverage (21 holes, in PBEsol); by 0.03 eV on average and 0.10 at most with a thicker slab (9 holes, in PBEsol); by 0.01 eV on average and 0.08 at most with a finer k-mesh (15 holes, in PBEsol); by 0.03 eV on average and 0.13 at most with a cutoff of 600 eV and exact projectors (9 holes, in r²SCAN). Between our thin slabs of one compound, the distance of the substrate's own lines from each other varies by up to about 0.4 eV (0.7 in SrTiO₃). No shift of a surface species from a free molecule was checked against measurements, and such a one also has the error of the face's vacuum level. The lines are for this coverage, and include the field of the species in the other cells. In three PBEsol tests outside metals, a quarter of the coverage moved a line by 0.14 to 0.37 eV, or 14 to 27% of the species' change to the vacuum level. A line also depends on its structure: bonds 0.02 Å shorter moved one molecule's Hf 4f by 0.22 eV.", "substrate": {"about": "Its own lines are of a hole on one atom near the clean slab's middle, which is only 5 Å under its outermost atoms, moved by their initial-state shifts to the mean of that element's atoms there.", "binding_energy_eV": {"Al 2p3/2": {"r²SCAN": 81.18, "HSE06": 81.2, "PBEsol": 80.92}, "O 1s": {"r²SCAN": 537.72, "HSE06": 537.72, "PBEsol": 537.74}}, "standard_deviation_of_those_atoms'_levels_in_r²SCAN_eV": {"Al": 0.41, "O": 0.36}, "electronic_permittivity_in_the_slab's_middle_in_r²SCAN": 2.7, "change_of_the_vacuum_level_from_the_clean_face's_in_r²SCAN_eV": -0.99}, "lines": [{"line": "Si 2p3/2", "atom": "Si1", "which_is": "Si in SiH3(NSi2H6), bonded to 3 H and N", "atoms_like_it_with_itself": 3, "bond_lengths_ang": {"H": [1.47, 1.48, 1.48], "N": [1.81]}, "height_over_the_clean_face's_outermost_heavy_atom_ang": 0.7, "binding_energy_eV": {"r²SCAN": 107.91, "HSE06": 107.96, "PBEsol": 107.78}, "shifts": [{"from": "free SiH3(NSi2H6)'s Si bonded to 3 H and N", "eV": {"r²SCAN": 0.75, "HSE06": 0.8, "PBEsol": 0.67}, "initial-state_part_in_r²SCAN_eV": 1.61, "final-state_part_in_r²SCAN_eV": -0.86}], "in_r²SCAN": {"bader_charge_without_and_with_the_hole_e": [2.72, 1.96], "species'_gain_of_bader_electrons_with_the_hole": 0.1, "range_of_the_like_atoms'_initial-state_shifts_from_this_one_eV": [-0.16, 0.03], "correction_for_the_hole's_images_already_included_eV": 3.08}}, {"line": "N 1s", "atom": "N2", "which_is": "N in SiH3(NSi2H6), bonded to 3 Si, and to Al of the surface", "atoms_like_it_with_itself": 1, "bond_lengths_ang": {"Si": [1.81, 1.81, 1.83], "surface Al": [2.05]}, "height_over_the_clean_face's_outermost_heavy_atom_ang": 0.4, "binding_energy_eV": {"r²SCAN": 405.29, "HSE06": 405.35, "PBEsol": 405.33}, "shifts": [{"from": "free SiH3(NSi2H6)'s N bonded to 3 Si", "eV": {"r²SCAN": 1.42, "HSE06": 1.47, "PBEsol": 1.32}, "initial-state_part_in_r²SCAN_eV": 2.4, "final-state_part_in_r²SCAN_eV": -0.98}], "in_r²SCAN": {"bader_charge_without_and_with_the_hole_e": [-2.34, -1.76], "species'_gain_of_bader_electrons_with_the_hole": 0.12, "correction_for_the_hole's_images_already_included_eV": 3.07}}, {"line": "Al 2p3/2", "atom": "Al3", "which_is": "surface Al bonded to F and 4 O, and to N of the species", "atoms_like_it_with_itself": 1, "bond_lengths_ang": {"F": [1.82], "O": [1.84, 1.89, 1.93, 2.22], "species N": [2.05]}, "height_over_the_clean_face's_outermost_heavy_atom_ang": -1.6, "binding_energy_eV": {"r²SCAN": 81.76, "HSE06": 81.74, "PBEsol": 81.41}, "shifts": [{"from": "the substrate's own line", "eV": {"r²SCAN": 0.58, "HSE06": 0.54, "PBEsol": 0.49}, "initial-state_part_in_r²SCAN_eV": 0.62, "final-state_part_in_r²SCAN_eV": -0.04}], "in_r²SCAN": {"bader_charge_without_and_with_the_hole_e": [2.51, 2.92], "correction_for_the_hole's_images_already_included_eV": 2.84}}], "agreement_of_the_functionals": {"shifts_whose_sign_they_agree_on": 3, "shifts_whose_sign_they_disagree_on": 0, "their_mean_span": "0.12 eV, or 14% of the shifts' mean size"}, "clean_face's_top_atoms'_binding_energies_in_r²SCAN_eV": ["Al bonded to 2 F and 2 O, 1.0 Å deep: 81.18", "Al bonded to 2 F and 2 O, 2.4 Å deep: 81.94", "Al bonded to 2 F and 3 O, 1.5 Å deep: 81.08", "Al bonded to F and 4 O, 2.0 Å deep: 82.10", "Al bonded to 4 O and 2 F, 2.7 Å deep: 81.97", "Al bonded to 4 O, 2.9 Å deep: 80.53", "Al bonded to 4 O, 2.7 Å deep: 81.53"], "structure": {"about": "In Å, with z along the outward normal. The atoms with lines are numbered, and the rest of the species and the slab's nearest atoms follow.", "cell_ang": [[10.363, 0.0, 0.0], [-0.074, 10.699, 0.0], [0.0, 0.0, 24.0]], "atoms": ["Si1 0.00 0.00 0.00", "N2 1.41 1.07 -0.37", "Al3 1.85 1.02 -2.37", "Si 1.06 2.76 0.24", "H 0.25 3.49 -0.74", "H 2.38 3.35 0.53", "H 0.29 2.56 1.50", "Si 2.82 0.50 0.63", "H 4.08 1.01 0.08", "H 2.59 1.01 2.00", "H 2.76 -0.97 0.64", "H -1.20 0.68 -0.54", "H 0.21 -1.35 -0.54", "H -0.08 -0.06 1.48", "F 3.22 2.15 -2.01", "O 0.37 0.02 -2.84", "O 2.93 -0.54 -2.41", "O 0.71 2.43 -3.03", "O 2.84 1.29 -4.34", "F 2.49 -2.92 -0.75", "F 2.46 5.22 -1.17", "Al 3.62 -2.03 -1.73", "Al -0.64 1.34 -3.49", "O 1.03 -2.94 -2.79", "F 5.05 -1.72 -0.97", "Al 4.17 2.33 -3.52", "Al 3.75 -0.33 -4.13", "Al 0.84 -1.45 -3.67", "O -2.31 1.90 -3.01", "O 0.80 5.37 -3.19", "F -2.35 4.67 -2.19", "Al 1.27 3.85 -3.90", "O -2.60 -0.76 -3.22", "O 2.26 -1.38 -4.73", "O 5.13 0.81 -3.37", "O 3.05 3.90 -3.93"]}, "run_times": ["the ground state of a slab in VASP, in PBEsol and then r²SCAN and then HSE06, with its answer to a field (116 atoms): 619 s on 16 vCPUs (AMD EPYC).", "a core hole of a slab in VASP, in PBEsol and then r²SCAN and then HSE06, 3 runs (116 atoms): 393 to 739 s each on 16 vCPUs (AMD EPYC)."]}